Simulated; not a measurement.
{"formula": "Tl2RhF5", "space_group": "C2/c", "property": "band gap", "method": {"name": "HSE06, without phonons or spin–orbit coupling, but for the values that name the coupling", "program": "our DFT code", "known_error": "In our tests on 13 compounds of Ru, Rh or Os without moments, to which it gave under 2.3 eV, HSE06's gap was always wider than the measured one, by 0.35 eV on average."}, "notes": ["If this gap lies between the filled and the empty d levels of Rh, excitations within that shell can absorb light far below it.", "The change that spin–orbit coupling makes to the gap is from HSE06 made self-consistent with it.", "In our tests on five halides of Tl or Pb, HSE06's gap with the coupling was 0.4 to 1.0 eV narrower than the measured one."], "values": {"band_gap_eV": 2.94, "gap_type": "direct", "valence_top_at": "Γ", "conduction_bottom_at": "Γ", "least_direct_gap_eV": 2.94, "band_gap_with_spin_orbit_eV": 2.93, "least_direct_gap_with_spin_orbit_eV": 2.93}, "structure": {"cell": {"a": 13.608, "b": 6.192, "c": 7.565, "beta": 121.21}, "sites": [["Tl", "8f", 0.1641, 0.4989, 0.4804], ["Rh", "4a", 0, 0, 0], ["F", "4e", 0, 0.8843, 0.25], ["F", "8f", 0.0486, 0.2918, 0.1193], ["F", "8f", 0.1607, 0.1014, 0.6229]], "relaxed_in": "r²SCAN", "starting_structure": "a guess, made by putting other elements into another crystal's structure, and relaxing or resizing it with learned potentials"}, "ground_state": {"method": "r²SCAN", "program": "our DFT code", "energy_above_hull_meV_per_atom": 2, "band_gap_eV": 1.32, "band_gap_with_spin_orbit_eV": 1.3, "magnetic_order": "none"}, "notes_on_the_results": {"notes": ["The remaining notes are on the crystal's structure and ground state.", "An estimate puts this formula's other structure higher. It rests on a stored DFT result in VASP's r²SCAN, shifted by a fit to the scale of our DFT code's r²SCAN. Only the shift depends on a structure that a learned potential relaxed."]}, "run_times": {"this_property": ["Our DFT code, HSE06 single point with band energies (16 atoms, 60 k-points, bands at 6 k-points): 36 s on 16 vCPUs (Intel Xeon).", "Our DFT code, HSE06 single point (16 atoms, 16 k-points): 7 s on 16 vCPUs (Intel Xeon).", "Our DFT code, HSE06+SOC single point (16 atoms, 16 k-points): 55 s on 16 vCPUs (Intel Xeon).", "Together these used 26 vCPU-minutes."]}}